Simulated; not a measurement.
{"material": "amorphous SiO₂/largely crystalline HfO₂ with an oxide layer of 75% Sc and 25% Al", "family": "dipole layers between amorphous silica and largely crystalline hafnia", "design": {"dopant": "Sc", "codopant": "Al", "share": 25}, "added_cations_1e14_per_cm2": {"Al": 1.81, "Sc": 5.44}, "method": "Learned potentials made this structure. NEP89 quenched the two films, and PET-MAD relaxed them, and then, with every mass set to 25 u, melted the middle of the stack at 5000 K, held it at 3200 K for 4.5 ps, cooled it to 1400 K in 9 ps and then to 100 K, and relaxed it. r²SCAN at 500 eV (PAW, Γ point, dipole correction) then relaxed it for up to 12 steps, towards 0.12 eV/Å. Atoms tagged 0 stayed where the potentials put them, and those tagged 2 moved as one body. The undoped stacks' and crystalline oxides' values were calculated beforehand in the DFT code, with the same PAW files. A threshold shift is the vacuum step of a blank, which is the same stack with a layer of HfO₂, less this stack's.", "check_against_measurements": "This method missed its check: for six elements, differences between mean shifts were 0.32 V off, where 0.25 was allowed and predicting no change gives 0.44. That supports a large change's direction, and not its size. The other quantities are unchecked. Measured with Al alone, in other stacks: +40 mV for each 10¹⁴/cm² (Suarez-Segovia et al., IEEE Electron Device Letters), and +0.12 V for 0.56 nm of its oxide (Zheng et al., IEEE Transactions on Electron Devices, 2022). Measured with Sc alone, in other stacks: −0.05 V for a whole film of its oxide, with fixed charge taken out (Adachi et al., ECS Transactions 11(4), 157, 2007).", "limits": "There is no silicon channel, gate metal or fixed charge, and the layer was put at the interface by hand. The potentials have no explicit long-range electrostatics. PET-MAD's energies favour large dipoles more than r²SCAN's do, so it probably exaggerates differences between layers. The slab's free faces can set its gap. The melt's height is fixed by an assumed volume for each oxide, which the added thickness mostly repeats.", "note": "This is one small glass. Its step scatters from glass to glass by 0.6 to 1.2 V, depending on the layer, so only the mean of many is a prediction. A state's shares are as the DFT code divides it among the atoms, and another division would give other shares.", "zero_of_the_shifts": "The blank only adds HfO₂ to HfO₂, which should shift nothing, yet its vacuum step lies 0.26 ± 0.05 V from that of the stack with no layer, for an unknown cause. So the zero of these shifts is unsure by about that much, and those from the blank were mostly more negative than the measured ones. This layer's mean shift is negative from the blank and positive from the stack with no layer, so the calculation doesn't show which way it moves a threshold.", "threshold_shift_of_all_cells_V": {"mean": -0.063, "standard_error": 0.067, "cells": 127, "mean_from_the_stack_with_no_layer": 0.198}, "r2SCAN": {"vacuum_step_hafnia_less_silica_eV": -3.213, "slab_gap_eV": 3.184, "highest_filled_state_shares": {"Si": 0.02, "O": 0.94, "Hf": 0.0, "Al": 0.0, "Sc": 0.04}, "lowest_empty_state_shares": {"Si": 0.0, "O": 0.4, "Hf": 0.6, "Al": 0.0, "Sc": 0.0}, "threshold_shift_V": 0.811, "largest_force_left_eV_per_angstrom": 0.1, "dopants": {"Al": {"effective_coordination_number": 4.44, "oxygen_bond_angstrom": 1.829, "share_of_its_oxygens_on_Si": 0.5, "share_of_its_oxygens_on_Hf": 0.5}, "Sc": {"effective_coordination_number": 4.1, "oxygen_bond_angstrom": 2.024, "share_of_its_oxygens_on_Si": 0.41, "share_of_its_oxygens_on_Hf": 0.55}}, "Si_O_Si_bridges": 43, "oxygens_on_one_Si": 10, "O_O_bonds": 0}, "structure_from_the_learned_potentials": {"cell_angstrom": [10.5, 10.5, 29.0], "elements": "Si O O O O O Si Si Si O O Si O O O O Si O Si O O Si Si O O O Si O O Si O O Si Si O Si O Si O O Si Si Si O O O O O Si O O O O O O O O O Si O O O Si O Si O Si O O O Si O Hf Hf Hf O O O O O O O O O O O O Hf Hf Hf O O Hf Hf Hf O Hf Hf O Hf Hf O O O O O Hf O O O Hf Hf O Hf O O O Hf O Hf O O O O O O O O Hf O O O O O O Hf Hf Hf O Hf O O O O O Al O O Sc O Sc O O Sc Sc O O O Al Sc O O O Sc", "tags": "11100010111010010101100000010100011110001100100101010010101101101001010122221122211221111112112221212121112211112111221221111222221221212221112211111111111111111111", "positions_angstrom": [[9.847, 5.857, 11.313], [9.106, 5.181, 10.034], [4.45, 10.168, 10.147], [1.648, 9.165, 5.854], [3.771, 7.743, 5.476], [7.476, 1.032, 6.117], [2.744, 2.479, 12.536], [8.667, 5.42, 8.53], [5.043, 5.271, 12.111], [3.479, 2.379, 14.022], [5.828, 4.207, 11.138], [5.131, 8.196, 6.263], [1.738, 1.239, 12.418], [7.151, 5.95, 8.41], [3.136, 3.356, 7.419], [5.901, 6.635, 12.312], [9.757, 3.975, 6.508], [9.25, 7.324, 11.583], [4.71, 3.02, 7.391], [3.85, 2.485, 11.329], [2.049, 4.23, 9.629], [0.182, 9.459, 6.47], [2.316, 7.725, 6.172], [6.136, 0.165, 8.139], [9.752, 8.157, 6.132], [8.655, 4.036, 7.696], [6.038, 0.501, 6.579], [2.125, 9.495, 11.247], [9.465, 2.635, 5.702], [2.122, 4.91, 11.114], [4.958, 1.707, 6.453], [1.26, 6.576, 5.753], [10.224, 6.617, 6.317], [3.64, 9.044, 11.021], [7.939, 6.978, 14.345], [5.219, 2.836, 10.542], [9.643, 9.428, 18.797], [5.891, 5.716, 7.421], [1.317, 1.88, 8.721], [0.708, 3.971, 7.225], [5.949, 0.18, 9.774], [5.608, 7.966, 13.195], [0.189, 0.71, 8.879], [9.818, 6.382, 7.889], [7.74, 1.03, 13.118], [0.458, 9.828, 8.046], [9.933, 0.17, 5.754], [6.251, 1.588, 10.618], [9.016, 1.282, 6.47], [1.892, 3.833, 12.323], [6.062, 6.858, 6.247], [0.058, 0.412, 10.452], [9.345, 1.273, 8.091], [4.539, 5.926, 8.313], [3.618, 7.715, 10.107], [2.402, 7.455, 7.782], [10.488, 9.809, 12.868], [9.585, 5.311, 5.579], [0.938, 10.473, 11.776], [3.602, 5.504, 11.397], [4.741, 8.423, 7.834], [5.224, 0.449, 12.861], [7.568, 1.925, 14.474], [5.104, 2.772, 8.935], [6.689, 0.007, 12.368], [5.697, 9.625, 5.756], [1.774, 3.389, 8.29], [0.97, 6.02, 11.092], [5.662, 4.224, 6.821], [4.848, 4.695, 13.593], [3.788, 7.325, 8.589], [6.941, 9.888, 10.832], [4.335, 4.355, 23.084], [7.835, 9.608, 23.102], [6.085, 1.691, 21.988], [7.835, 0.576, 21.71], [4.016, 4.904, 18.575], [4.627, 7.252, 17.745], [6.086, 8.313, 23.472], [4.336, 3.102, 21.5], [7.839, 8.357, 21.517], [6.936, 9.023, 13.138], [6.224, 9.594, 19.266], [6.083, 5.502, 23.517], [6.082, 0.256, 23.524], [9.11, 9.045, 16.032], [6.231, 4.23, 19.625], [2.726, 6.221, 17.485], [4.455, 8.488, 19.378], [5.938, 5.731, 18.357], [6.067, 7.168, 19.904], [4.335, 0.575, 21.702], [9.752, 5.823, 18.089], [0.795, 2.945, 19.282], [4.334, 9.609, 23.099], [0.834, 0.576, 21.703], [0.835, 4.356, 23.09], [7.712, 2.623, 19.356], [4.337, 8.355, 21.516], [5.964, 0.602, 17.726], [7.833, 4.355, 23.088], [0.98, 4.811, 18.531], [2.585, 0.259, 23.52], [6.176, 5.045, 16.478], [5.914, 1.655, 19.861], [0.74, 7.268, 17.623], [2.586, 6.945, 21.997], [9.581, 3.063, 23.463], [9.616, 2.033, 19.927], [2.598, 2.28, 19.845], [4.461, 3.07, 19.313], [0.851, 8.462, 19.394], [9.588, 8.315, 23.473], [7.918, 8.507, 19.379], [5.993, 1.834, 15.068], [0.779, 1.734, 17.71], [7.836, 5.83, 21.704], [9.584, 1.694, 21.992], [0.969, 10.177, 16.301], [9.586, 6.946, 21.998], [2.587, 5.504, 23.517], [2.787, 7.9, 16.196], [9.585, 7.066, 19.856], [8.593, 1.437, 15.675], [8.704, 4.152, 18.48], [2.586, 3.064, 23.455], [0.83, 3.103, 21.506], [9.586, 0.258, 23.524], [2.585, 1.692, 21.986], [7.834, 3.103, 21.502], [6.609, 2.637, 17.588], [9.585, 5.504, 23.518], [0.836, 5.828, 21.704], [7.751, 7.086, 17.876], [0.835, 8.354, 21.516], [9.566, 0.25, 16.979], [0.835, 9.61, 23.098], [6.086, 6.946, 21.996], [6.084, 3.061, 23.457], [2.501, 0.503, 17.347], [2.645, 7.333, 19.702], [9.364, 5.225, 16.26], [4.336, 5.828, 21.699], [2.585, 8.316, 23.47], [9.62, 4.829, 12.515], [4.389, 8.835, 16.079], [6.195, 9.578, 16.425], [4.321, 8.615, 12.431], [0.805, 8.258, 15.687], [7.977, 0.744, 18.252], [7.794, 3.841, 16.448], [3.728, 10.464, 15.51], [5.287, 7.86, 14.793], [9.185, 8.348, 13.171], [4.541, 4.019, 15.29], [4.103, 1.885, 17.656], [1.972, 9.984, 19.027], [0.046, 7.192, 14.274], [4.564, 1.0, 14.354], [7.36, 7.972, 15.88], [3.03, 4.993, 16.058], [7.896, 3.524, 14.474], [4.152, 9.793, 17.864], [9.266, 5.531, 14.239]]}, "structure_after_r2SCAN": {"cell_angstrom": [10.5, 10.5, 29.0], "elements": "Si O O O O O Si Si Si O O Si O O O O Si O Si O O Si Si O O O Si O O Si O O Si Si O Si O Si O O Si Si Si O O O O O Si O O O O O O O O O Si O O O Si O Si O Si O O O Si O Hf Hf Hf O O O O O O O O O O O O Hf Hf Hf O O Hf Hf Hf O Hf Hf O Hf Hf O O O O O Hf O O O Hf Hf O Hf O O O Hf O Hf O O O O O O O O Hf O O O O O O Hf Hf Hf O Hf O O O O O Al O O Sc O Sc O O Sc Sc O O O Al Sc O O O Sc", "tags": "11100010111010010101100000010100011110001100100101010010101101101001010122221122211221111112112221212121112211112111221221111222221221212221112211111111111111111111", "positions_angstrom": [[9.88, 5.775, 11.286], [9.146, 5.122, 10.008], [4.415, 10.109, 10.13], [1.648, 9.165, 5.854], [3.771, 7.743, 5.476], [7.476, 1.032, 6.117], [2.726, 2.397, 12.497], [8.667, 5.42, 8.53], [5.065, 5.176, 12.061], [3.477, 2.246, 13.976], [5.861, 4.097, 11.135], [5.131, 8.196, 6.263], [1.68, 1.19, 12.412], [7.151, 5.95, 8.41], [3.136, 3.356, 7.419], [5.913, 6.546, 12.206], [9.757, 3.975, 6.508], [9.228, 7.214, 11.577], [4.71, 3.02, 7.391], [3.847, 2.393, 11.31], [2.045, 4.214, 9.634], [0.182, 9.459, 6.47], [2.316, 7.725, 6.172], [6.136, 0.165, 8.139], [9.752, 8.157, 6.132], [8.655, 4.036, 7.696], [6.038, 0.501, 6.579], [2.105, 9.446, 11.28], [9.465, 2.635, 5.702], [2.137, 4.866, 11.115], [4.958, 1.707, 6.453], [1.26, 6.576, 5.753], [10.224, 6.617, 6.317], [3.608, 8.991, 11.011], [7.871, 6.785, 14.237], [5.223, 2.748, 10.526], [9.598, 9.119, 18.63], [5.891, 5.716, 7.421], [1.317, 1.88, 8.721], [0.708, 3.971, 7.225], [5.919, 0.101, 9.747], [5.586, 7.835, 13.118], [0.189, 0.71, 8.879], [9.818, 6.382, 7.889], [7.756, 0.851, 13.03], [0.458, 9.828, 8.046], [9.933, 0.17, 5.754], [6.238, 1.49, 10.602], [9.016, 1.282, 6.47], [1.921, 3.78, 12.321], [6.062, 6.858, 6.247], [0.041, 0.373, 10.449], [9.345, 1.273, 8.091], [4.539, 5.926, 8.313], [3.584, 7.66, 10.113], [2.402, 7.455, 7.782], [10.464, 9.71, 12.871], [9.585, 5.311, 5.579], [0.893, 10.408, 11.772], [3.626, 5.434, 11.375], [4.741, 8.423, 7.834], [5.22, 0.323, 12.796], [7.554, 1.754, 14.359], [5.104, 2.772, 8.935], [6.67, -0.145, 12.3], [5.697, 9.625, 5.756], [1.774, 3.389, 8.29], [1.001, 5.992, 11.126], [5.662, 4.224, 6.821], [4.897, 4.61, 13.548], [3.788, 7.325, 8.589], [6.899, 9.756, 10.773], [4.253, 4.058, 22.955], [7.754, 9.31, 22.973], [6.003, 1.393, 21.858], [7.753, 0.278, 21.581], [3.956, 4.64, 18.488], [4.577, 6.968, 17.63], [6.005, 8.016, 23.343], [4.254, 2.805, 21.37], [7.757, 8.059, 21.388], [6.906, 8.888, 13.101], [6.127, 9.303, 19.185], [6.001, 5.205, 23.388], [6.0, -0.041, 23.394], [9.037, 8.852, 15.856], [6.19, 3.931, 19.466], [2.666, 5.937, 17.366], [4.385, 8.186, 19.249], [5.881, 5.455, 18.232], [6.004, 6.874, 19.791], [4.253, 0.277, 21.573], [9.705, 5.549, 17.977], [0.694, 2.685, 19.153], [4.253, 9.312, 22.97], [0.753, 0.279, 21.574], [0.753, 4.059, 22.961], [7.667, 2.314, 19.231], [4.256, 8.057, 21.387], [5.888, 0.329, 17.66], [7.752, 4.057, 22.959], [0.949, 4.553, 18.401], [2.503, -0.038, 23.391], [6.16, 4.72, 16.397], [5.838, 1.377, 19.743], [0.679, 6.995, 17.491], [2.505, 6.648, 21.868], [9.5, 2.766, 23.334], [9.557, 1.692, 19.812], [2.501, 2.006, 19.705], [4.38, 2.811, 19.203], [0.788, 8.174, 19.263], [9.506, 8.018, 23.344], [7.846, 8.261, 19.242], [5.976, 1.711, 14.939], [0.708, 1.485, 17.591], [7.754, 5.533, 21.575], [9.502, 1.396, 21.862], [0.921, 9.93, 16.207], [9.505, 6.649, 21.869], [2.505, 5.206, 23.388], [2.752, 7.661, 16.096], [9.502, 6.788, 19.735], [8.536, 1.281, 15.614], [8.76, 3.812, 18.392], [2.504, 2.766, 23.326], [0.749, 2.806, 21.377], [9.504, -0.039, 23.395], [2.503, 1.395, 21.857], [7.753, 2.806, 21.373], [6.628, 2.312, 17.475], [9.503, 5.206, 23.389], [0.755, 5.53, 21.574], [7.681, 6.84, 17.754], [0.754, 8.056, 21.387], [9.51, -0.006, 16.86], [0.753, 9.312, 22.969], [6.004, 6.648, 21.867], [6.002, 2.764, 23.328], [2.439, 0.256, 17.252], [2.571, 7.042, 19.587], [9.276, 4.992, 16.168], [4.255, 5.531, 21.57], [2.503, 8.018, 23.341], [9.677, 4.682, 12.437], [4.331, 8.628, 15.966], [6.13, 9.339, 16.347], [4.296, 8.522, 12.412], [0.797, 8.019, 15.568], [7.91, 0.377, 18.18], [7.808, 3.531, 16.349], [3.698, 10.276, 15.411], [5.253, 7.66, 14.708], [9.156, 8.224, 13.158], [4.553, 3.8, 15.17], [4.065, 1.628, 17.56], [1.898, 9.701, 18.915], [-0.026, 6.974, 14.201], [4.535, 0.842, 14.274], [7.292, 7.733, 15.772], [3.004, 4.724, 15.964], [7.913, 3.343, 14.35], [4.072, 9.516, 17.753], [9.176, 5.318, 14.135]]}, "run_times": ["melt and quench of 2 cells with the learned potential PET-MAD, 64 runs (164 atoms): 2,057 to 5,938 s each on 4 vCPUs (AMD EPYC, Intel Xeon).", "r²SCAN relaxation, 128 runs (164 atoms): 103 to 852 s each on 16 vCPUs (AMD EPYC, Intel Xeon).", "HSE06 single point, 4 runs (164 atoms): 403 to 654 s each on 16 vCPUs (AMD EPYC)."]}